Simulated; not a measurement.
{"material": "amorphous B₆₆Ba₁₇Si₁₇ oxide", "family": "silicate glasses and oxynitrides", "design": {"base": "B", "second": "Ba", "second_percent": 17, "third": "Si", "third_percent": 17, "fourth": null, "fourth_percent": 0, "nitrogen": 0}, "nominal_atomic_percent": {"B": 26.4, "Ba": 6.8, "O": 60.0, "Si": 6.8}, "method": "One cell of this glass, which learned potentials quenched from the melt and DFT then relaxed. One cell's values scatter about the glass's. Springs kept the hot anions from pairing. So fast a quench leaves more disorder than a real glass has, and the composition may really crystallise or unmix. VASP then calculated the cells in r²SCAN+rVV10 at one k-point, without spin. A cell counts as relaxed if no force is over 0.15 eV/Å. A learned potential proposes how the ions follow a strain or a field, and directions in which it slides are pinned. That can leave one cell's modulus a fifth too high. The moduli are Voigt's averages, an upper bound. Neighbours are counted within 1.32 times the cation's usual distance to its three nearest anions, and their means are over the cations. The mean bond length averages each kind of bond's median. The formation energy is from the elements' crystals and molecules, whose runs had their own cutoff and k-meshes, with no correction. The electrons' responses are plain r²SCAN's. The spectrum is of independent electrons on a finer mesh, with the empty bands raised by HSE06's shift. Tauc's line is fitted where α is 30,000 to 200,000 per cm, and no gap is given where it ends well below the cells' lowest transitions. The index is at 633 nm, from ε∞ in a finite field, with that spectrum's dispersion.", "check_against_measurements": {"summary": "Against measurements on dense films and bulk glasses of oxides and oxynitrides, this method's mean error, and its root-mean-square error in a change, were: density 1% low and 5% (45 cases); Young's modulus 18% low and 21% (29 cases); index 1% high and 3% (34 cases); dielectric constant κ 3% low and 37% (76 cases); Tauc gap 13% low and 23% (31 cases, and 1 with no value). Over amorphous materials of all sorts, they were 1% high and 2% for 50 bond lengths, and 1% high and 13% for 53 coordination numbers. No formation energy or thermal conductivity was compared.", "properties": {"density": {"bar": "met", "least_change_taken_as_resolved": "12%"}, "Young's modulus": {"bar": "missed, with an error in a change of 21% (23% among films), against a bar of 11% and 64% for predicting no change", "least_change_taken_as_resolved": "26%"}, "refractive index": {"bar": "missed, with an error in a change of 4.1% among films, against a bar of 3.5% and 19% for predicting no change", "least_change_taken_as_resolved": "7%"}, "dielectric constant κ": {"bar": "missed, with an error in a change of 37% (45% among films), against a bar of 15% and 90% for predicting no change", "least_change_taken_as_resolved": "57%"}, "Tauc gap": {"bar": "missed, with an error in a change of 23%, against a bar of 9% and 39% for predicting no change", "least_change_taken_as_resolved": "26%"}, "mean bond length": {"bar": "missed, with an error in a change of 2.7% among films, against a bar of 2% and 22% for predicting no change", "least_change_taken_as_resolved": "4%"}, "mean coordination number": {"bar": "missed, with an error in a change of 13% (15% among films), against a bar of 10% and 69% for predicting no change", "least_change_taken_as_resolved": "17%"}}}, "atoms_in_the_cell": {"B": 26, "Ba": 7, "O": 58, "Si": 6}, "density_g_per_cm3": 2.88, "youngs_modulus_gpa": 38.775, "mean_coordination": 4.077, "mean_bond_length_angstrom": 1.893, "formation_energy_ev_per_atom": -2.782, "static_dielectric_constant": 5.94, "refractive_index": 1.549, "tauc_gap_ev": 7.009, "bulk_modulus_gpa": 35.703, "shear_modulus_gpa": 14.699, "electronic_dielectric_constant": 2.366, "hse06_gap_between_levels_at_gamma_ev": 6.001, "failures": [], "structure_from_the_learned_potential": {"cubic_cell_side_angstrom": 11.077, "positions_angstrom": {"B": [[4.46, 1.93, 1.866], [7.145, 9.848, 1.332], [2.847, 3.105, 6.154], [10.225, 5.234, 0.683], [5.106, 4.038, 5.468], [0.391, 9.971, 5.894], [10.234, 8.297, 7.033], [9.339, 10.302, 2.35], [7.63, 3.058, 9.675], [1.056, 7.336, 8.253], [2.745, 2.102, 0.055], [10.912, 0.302, 3.818], [2.08, 8.241, 6.197], [1.109, 3.821, 0.521], [5.883, 0.578, 8.168], [5.757, 1.618, 5.93], [0.544, 3.796, 6.013], [9.542, 3.262, 4.947], [0.943, 5.791, 10.235], [4.454, 7.971, 6.206], [6.912, 9.387, 8.318], [10.781, 5.268, 4.288], [3.86, 6.343, 0.79], [6.116, 6.181, 6.237], [7.872, 8.122, 6.286], [9.034, 1.76, 9.476]], "Ba": [[8.278, 7.046, 3.263], [8.069, 2.99, 2.15], [1.247, 11.013, 9.178], [7.059, 6.502, 10.805], [8.936, 0.675, 6.54], [1.05, 8.253, 2.764], [4.19, 4.088, 9.057]], "O": [[7.545, 9.266, 5.373], [3.524, 9.724, 1.913], [1.652, 4.68, 10.638], [10.626, 10.455, 4.806], [6.112, 4.842, 6.168], [6.406, 9.163, 9.565], [8.088, 10.706, 1.901], [3.235, 7.941, 5.569], [9.963, 0.9, 9.2], [3.851, 5.647, 1.991], [5.352, 0.515, 9.413], [8.716, 2.301, 4.608], [8.998, 5.413, 1.104], [6.214, 0.446, 5.352], [2.62, 2.02, 9.818], [10.657, 9.636, 7.077], [10.98, 4.116, 1.082], [4.009, 9.586, 10.403], [3.001, 1.937, 5.439], [9.779, 9.067, 2.431], [3.816, 1.538, 0.725], [3.016, 7.478, 0.793], [7.132, 8.534, 1.333], [6.718, 3.959, 9.844], [1.519, 9.537, 0.184], [0.686, 4.896, 5.219], [6.145, 10.623, 0.679], [1.058, 8.734, 5.45], [4.952, 3.184, 2.014], [1.612, 3.344, 6.744], [8.627, 2.539, 10.597], [10.838, 6.109, 10.824], [1.797, 2.723, 0.881], [5.087, 9.19, 6.276], [5.486, 1.558, 7.311], [1.386, 11.005, 6.272], [5.679, 2.718, 5.212], [7.551, 8.402, 7.691], [4.561, 6.0, 10.793], [10.137, 0.352, 2.714], [1.517, 6.501, 9.218], [4.733, 0.97, 2.8], [8.017, 2.241, 8.566], [3.049, 10.684, 4.252], [9.647, 4.434, 4.204], [0.922, 1.137, 3.969], [7.185, 6.918, 5.819], [6.802, 10.675, 7.778], [4.661, 4.652, 4.244], [10.816, 7.407, 7.925], [10.852, 6.327, 3.528], [4.968, 6.829, 6.711], [6.496, 5.234, 2.331], [10.439, 3.091, 6.034], [5.435, 9.685, 3.724], [2.011, 8.069, 7.573], [3.887, 3.919, 6.377], [9.289, 7.853, 6.191]], "Si": [[5.468, 10.261, 10.362], [2.101, 0.682, 5.006], [5.026, 4.717, 2.678], [4.202, 10.552, 3.101], [2.994, 9.081, 0.491], [6.08, 9.919, 5.2]]}}, "structure_relaxed_by_dft": {"cubic_cell_side_angstrom": 11.048, "positions_angstrom": {"B": [[4.462, 1.922, 1.862], [7.101, 9.822, 1.336], [2.848, 3.099, 6.145], [10.21, 5.233, 0.725], [5.099, 4.036, 5.448], [0.391, 9.934, 5.879], [10.221, 8.258, 7.017], [9.301, 10.282, 2.33], [7.574, 3.048, 9.65], [1.082, 7.317, 8.251], [2.735, 2.082, 0.065], [10.878, 0.308, 3.798], [2.093, 8.216, 6.186], [1.124, 3.81, 0.573], [5.866, 0.593, 8.136], [5.735, 1.616, 5.887], [0.545, 3.784, 6.0], [9.507, 3.251, 4.939], [0.972, 5.792, 10.258], [4.461, 7.949, 6.209], [6.907, 9.374, 8.293], [10.761, 5.246, 4.251], [3.85, 6.331, 0.774], [6.111, 6.163, 6.236], [7.876, 8.098, 6.266], [8.98, 1.753, 9.435]], "Ba": [[8.255, 7.034, 3.252], [8.032, 2.992, 2.147], [1.22, 10.967, 9.137], [7.067, 6.495, 10.737], [8.92, 0.66, 6.527], [1.051, 8.256, 2.766], [4.142, 4.099, 9.049]], "O": [[7.553, 9.247, 5.348], [3.515, 9.687, 1.892], [1.677, 4.677, 10.668], [10.607, 10.412, 4.777], [6.114, 4.823, 6.154], [6.376, 9.15, 9.534], [8.04, 10.687, 1.908], [3.249, 7.924, 5.555], [9.916, 0.905, 9.14], [3.831, 5.632, 1.975], [5.335, 0.531, 9.382], [8.685, 2.284, 4.602], [8.973, 5.409, 1.127], [6.204, 0.446, 5.311], [2.574, 2.004, 9.798], [10.625, 9.606, 7.065], [10.957, 4.107, 1.122], [3.971, 9.571, 10.352], [2.999, 1.931, 5.428], [9.753, 9.047, 2.393], [3.832, 1.536, 0.709], [2.987, 7.453, 0.767], [7.085, 8.503, 1.331], [6.668, 3.957, 9.827], [1.483, 9.514, 0.187], [0.7, 4.864, 5.178], [6.098, 10.598, 0.682], [1.054, 8.69, 5.447], [4.951, 3.177, 2.019], [1.609, 3.332, 6.74], [8.597, 2.543, 10.558], [10.837, 6.117, 10.85], [1.809, 2.704, 0.922], [5.1, 9.167, 6.27], [5.444, 1.553, 7.266], [1.389, 10.967, 6.258], [5.663, 2.717, 5.17], [7.571, 8.393, 7.679], [4.57, 6.002, 10.753], [10.101, 0.363, 2.696], [1.541, 6.485, 9.225], [4.716, 0.957, 2.798], [7.929, 2.216, 8.539], [3.032, 10.64, 4.232], [9.617, 4.418, 4.185], [0.916, 1.146, 3.963], [7.165, 6.91, 5.801], [6.788, 10.66, 7.749], [4.65, 4.666, 4.235], [10.815, 7.374, 7.908], [10.837, 6.303, 3.484], [4.966, 6.807, 6.737], [6.484, 5.233, 2.308], [10.403, 3.089, 6.036], [5.42, 9.632, 3.709], [2.042, 8.044, 7.567], [3.883, 3.917, 6.365], [9.289, 7.808, 6.162]], "Si": [[5.431, 10.245, 10.328], [2.101, 0.678, 4.99], [5.014, 4.716, 2.667], [4.192, 10.505, 3.087], [2.963, 9.056, 0.472], [6.082, 9.89, 5.175]]}}, "run_times": ["melt and quench on the learned potential PET-MAD-S 1.6 (with VASP's single points, to correct its pressure), 6 runs (97 to 100 atoms): 6,690 to 7,162 s each on 4 vCPUs (AMD EPYC).", "r²SCAN+rVV10 relaxation in VASP, 6 runs (97 to 100 atoms): 262 to 1,286 s each on 16 vCPUs (AMD EPYC, Intel Xeon).", "r²SCAN response to a field in VASP, 4 runs (97 to 100 atoms): 725 to 1,635 s each on 16 vCPUs (AMD EPYC, Intel Xeon).", "r²SCAN+rVV10 force constants in VASP, 4 runs (97 to 100 atoms): 432 to 664 s each on 16 vCPUs (AMD EPYC, Intel Xeon).", "r²SCAN+rVV10 elastic constants in VASP, 6 runs (97 to 100 atoms): 688 to 1,514 s each on 16 vCPUs (AMD EPYC).", "HSE06 levels in VASP, 4 runs (97 to 100 atoms): 115 to 147 s each on 16 vCPUs (AMD EPYC, Intel Xeon).", "r²SCAN optical spectrum in VASP, 4 runs (97 to 100 atoms): 409 to 901 s each on 16 vCPUs (AMD EPYC, Intel Xeon).", "r²SCAN response to a field in VASP (again, by damped steps, as the Born charges had missed their sum rule) (97 atoms): 2,052 s on 16 vCPUs (AMD EPYC)."]}